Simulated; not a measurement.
{"material": "Li2La2Ge3", "space_group": "Cmcm (63)", "method": "Plane-wave PAW DFT in our DFT code, on a perfect, fully ordered crystal, which may really be disordered, or stable only at another pressure or temperature. The main method, r²SCAN, relaxed it at 0 K within its space group, and searched its primitive cell for a lower electronic or magnetic state. Its Fermi surface is in r²SCAN, PBEsol, LAK (the meta-GGA of Lebeda, Aschebrock and Kümmel), HSE06 and r²SCAN with spin–orbit coupling, all from that structure and any moments, with no further search. Spin–orbit coupling is left out unless it's named. The interpolated bands were cut into sheets at a row of energies, for a thermal mean at 295 K, and Chambers's formula was summed over the electrons' semiclassical orbits on them, without magnetic breakdown. Except in any section on phonons, the scattering isn't calculated. Every state is assumed to have either the same mean free path λ or the same relaxation time, whose size then cancels from the weak-field Hall coefficient. In r²SCAN, PBEsol, LAK, HSE06 and r²SCAN with spin–orbit coupling the sheets are the program's coarser ones, since the run with the usual ones failed. The Hall tensors for assumed scattering in r²SCAN, PBEsol, LAK, HSE06 and r²SCAN with spin–orbit coupling, at 295 K, and any bands' parts of them, come instead from further runs, in which our own code summed the weak-field limit of Chambers's formula over the sheets' triangles, with no orbits. Those sheets were cut at the usual accuracy.", "definitions": "The Hall tensor R is that of E = (R B) × J, and is negative for electrons. Its mean is a third of its trace. The Hall density is 1/|eR|, from that mean, and counts the carriers only for a single round pocket. ρλ is the resistivity times an equal path, and its mean is that of the mean conductivity. The Hall mobility is the size of the mean R over the mean resistivity, so in an anisotropic metal it mixes directions. It's left out where the anisotropy is extreme, or puts it above the mobility for every choice of axes. The ballistic conductance is per area of the named plane. x lies along a, y in the plane of a and b, and z at right angles to both.", "tests": "Our tests, as shares of a Hall tensor's largest component (or of 0.5e-10 m³/C, if that is more), for assumed scattering: in the main method, finer meshes and sheets moved about 4,000 metals' tensors at 0 K by a median 0.3%, about one in 100 by over 10%, and the worst by 56%. Our own sum over the triangles stands in for the orbits where the usual sheets failed, where ρλ differs over tenfold between directions, or where the tensors at 0 and 295 K lie very far apart. In PBEsol, VASP with BoltzTraP2 repeated 131 cells of up to 8 atoms within a median 2.5% for equal paths and 5% for equal times, though a tenth were over about 20% off, and the worst 73%. The finer settings moved the mean transverse magnetoresistance at 100 T nm by a median 0.3% of itself and up to 20%, where it's over 0.001%. HSE06's k-mesh is twice as coarse as the others', and neither it nor the phonons' meshes were tested.", "lab_check": "Our Hall coefficients missed their lab check, which was fixed beforehand for equal paths. In 15 nonmagnetic compounds at room temperature, two of them silicides and none an aluminide, the main method's differed from the measured ones by a median 59%, with one sign wrong, and 5 of 14 elements' signs were wrong too. For equal times the compounds' differed by 57%, with no sign wrong. With the phonons' own scattering they differed by 39%, with no sign wrong, in the 14 that gave a value. Most of the measurements are of films or were read off figures, and three doubtful ones were left out. Other studies of three of our worst misses, which we looked for only afterwards, differ from those used by up to tenfold and lie nearer to ours, so these figures may overstate our errors up to twofold.", "doubts": ["Some of these results are doubtful; see the notes after them."], "with_the_phonons'_scattering": "Its phonons weren't calculated, so its stability is unchecked too.", "Hall_coefficient_at_295_K_for_assumed_scattering_1e-10_m3_C": {"r²SCAN": {"equal_mean_free_paths": {"field along a": -14.4, "field along b": 4.16, "field along c": 32.7, "mean": 7.47}, "equal_relaxation_times": {"field along a": -0.222, "field along b": 26.4, "field along c": 61.4, "mean": 29.2}}, "PBEsol": {"equal_mean_free_paths": {"field along a": -10.8, "field along b": 1.12, "field along c": 26.1, "mean": 5.49}, "equal_relaxation_times": {"field along a": 0.953, "field along b": 25.4, "field along c": 43.6, "mean": 23.3}}, "LAK": {"equal_mean_free_paths": {"field along a": -20.4, "field along b": 7.75, "field along c": 28.8, "mean": 5.39}, "equal_relaxation_times": {"field along a": -1.49, "field along b": 29.7, "field along c": 63.2, "mean": 30.5}}, "HSE06": {"equal_mean_free_paths": {"field along a": -17.4, "field along b": 6.79, "field along c": 28.3, "mean": 5.88}, "equal_relaxation_times": {"field along a": 3.45, "field along b": 32.7, "field along c": 59.7, "mean": 32.0}}, "r²SCAN with spin–orbit coupling": {"equal_mean_free_paths": {"field along a": -16.6, "field along b": 4.91, "field along c": 32.8, "mean": 7.03}, "equal_relaxation_times": {"field along a": 2.03, "field along b": 30.0, "field along c": 59.7, "mean": 30.6}}}, "its_mean_for_equal_paths": {"sign": "All 5 methods with a value have it positive, though they share that assumption.", "range_across_methods_1e-10_m3_C": 2.08, "as_percent_of_their_mean_size": 33.0}, "from_that_mean": {"r²SCAN": {"sign": "as of holes", "Hall_density_1e22_per_cm3": 0.835, "Hall_density_per_atom": 0.182, "Hall_mobility_for_each_nm_of_path_cm2_V_s": 1.0}, "PBEsol": {"sign": "as of holes", "Hall_density_1e22_per_cm3": 1.14, "Hall_density_per_atom": 0.247, "Hall_mobility_for_each_nm_of_path_cm2_V_s": 0.821}, "LAK": {"sign": "as of holes", "Hall_density_1e22_per_cm3": 1.16, "Hall_density_per_atom": 0.252, "Hall_mobility_for_each_nm_of_path_cm2_V_s": 0.689}, "HSE06": {"sign": "as of holes", "Hall_density_1e22_per_cm3": 1.06, "Hall_density_per_atom": 0.231, "Hall_mobility_for_each_nm_of_path_cm2_V_s": 0.757}, "r²SCAN with spin–orbit coupling": {"sign": "as of holes", "Hall_density_1e22_per_cm3": 0.888, "Hall_density_per_atom": 0.193, "Hall_mobility_for_each_nm_of_path_cm2_V_s": 0.875}}, "by_band_in_r²SCAN_for_equal_paths": {"about": "The bands near the Fermi level, upwards in energy, but for those with next to no part. Two that a screw axis sticks together on a face of the zone count as one.", "bands": [{"percent_of_the_conductivity": 48.5, "part_of_the_mean_Hall_coefficient_1e-10_m3_C": 73.1}, {"percent_of_the_conductivity": 51.5, "part_of_the_mean_Hall_coefficient_1e-10_m3_C": -65.6}]}, "magnetoresistance": {"about": "The rise of the resistivity in a field, in % and to no finer than 0.001, for equal paths. It depends only on the field times the path. A mean is over fields and currents along x, y and z. These values have no lab check.", "transverse_mean": {"r²SCAN": {"100 T nm": 9.7, "1000 T nm": 240.0}, "PBEsol": {"100 T nm": 8.8, "1000 T nm": 230.0}, "LAK": {"100 T nm": 10.0, "1000 T nm": 250.0}, "HSE06": {"100 T nm": 11.0, "1000 T nm": 270.0}, "r²SCAN with spin–orbit coupling": {"100 T nm": 9.7, "1000 T nm": 240.0}}, "longitudinal_mean": {"r²SCAN": {"100 T nm": 4.3, "1000 T nm": 42.0}, "PBEsol": {"100 T nm": 4.1, "1000 T nm": 41.0}, "LAK": {"100 T nm": 4.6, "1000 T nm": 45.0}, "HSE06": {"100 T nm": 4.8, "1000 T nm": 45.0}, "r²SCAN with spin–orbit coupling": {"100 T nm": 3.6, "1000 T nm": 33.0}}, "in_r²SCAN_at_100_T_nm": {"field along x": {"current along x": 2.9, "current along y": 11.0, "current along z": 4.8}, "field along y": {"current along x": 15.0, "current along y": 6.9, "current along z": 11.0}, "field along z": {"current along x": 5.4, "current along y": 12.0, "current along z": 3.0}}}, "Fermi_surface": {"r²SCAN": {"rho_lambda_1e-16_ohm_m2": {"along a": 59.3, "along b": 167.0, "along c": 57.3, "mean": 74.4}, "mean_speed_1e5_m_s": 4.17, "ballistic_conductance_1e15_S_m2": {"(001)": 0.118, "(100)": 0.113, "(010)": 0.0581, "(110)": 0.112, "(101)": 0.116, "(011)": 0.113, "(111)": 0.115}}, "PBEsol": {"rho_lambda_1e-16_ohm_m2": {"along a": 52.2, "along b": 137.0, "along c": 54.5, "mean": 66.9}, "mean_speed_1e5_m_s": 3.99, "ballistic_conductance_1e15_S_m2": {"(001)": 0.127, "(100)": 0.128, "(010)": 0.0678, "(110)": 0.127, "(101)": 0.129, "(011)": 0.122, "(111)": 0.127}}, "LAK": {"rho_lambda_1e-16_ohm_m2": {"along a": 61.7, "along b": 177.0, "along c": 60.7, "mean": 78.2}, "mean_speed_1e5_m_s": 4.39, "ballistic_conductance_1e15_S_m2": {"(001)": 0.111, "(100)": 0.108, "(010)": 0.0556, "(110)": 0.107, "(101)": 0.111, "(011)": 0.107, "(111)": 0.11}}, "HSE06": {"rho_lambda_1e-16_ohm_m2": {"along a": 61.1, "along b": 166.0, "along c": 61.8, "mean": 77.7}, "mean_speed_1e5_m_s": 5.07, "ballistic_conductance_1e15_S_m2": {"(001)": 0.111, "(100)": 0.109, "(010)": 0.0575, "(110)": 0.108, "(101)": 0.111, "(011)": 0.106, "(111)": 0.11}}, "r²SCAN with spin–orbit coupling": {"rho_lambda_1e-16_ohm_m2": {"along a": 63.0, "along b": 180.0, "along c": 62.8, "mean": 80.3}, "mean_speed_1e5_m_s": 3.95, "ballistic_conductance_1e15_S_m2": {"(001)": 0.107, "(100)": 0.106, "(010)": 0.0536, "(110)": 0.105, "(101)": 0.108, "(011)": 0.103, "(111)": 0.107}}}, "at_0_K": {"Hall_coefficient_1e-10_m3_C": {"r²SCAN": {"equal_mean_free_paths": {"field along a": -31.8, "field along b": -9.53, "field along c": 4.42, "mean": -12.3}, "equal_relaxation_times": {"field along a": 0.454, "field along b": 26.2, "field along c": 64.0, "mean": 30.2}}, "PBEsol": {"equal_mean_free_paths": {"field along a": -10.9, "field along b": -11.8, "field along c": 14.8, "mean": -2.65}, "equal_relaxation_times": {"field along a": 8.71, "field along b": 29.0, "field along c": 44.0, "mean": 27.2}}, "LAK": {"equal_mean_free_paths": {"field along a": -41.1, "field along b": -5.71, "field along c": 4.38, "mean": -14.2}, "equal_relaxation_times": {"field along a": -0.991, "field along b": 28.1, "field along c": 67.5, "mean": 31.5}}, "HSE06": {"equal_mean_free_paths": {"field along a": -34.3, "field along b": -3.59, "field along c": 25.0, "mean": -4.32}, "equal_relaxation_times": {"field along a": 8.77, "field along b": 32.6, "field along c": 64.7, "mean": 35.3}}, "r²SCAN with spin–orbit coupling": {"equal_mean_free_paths": {"field along a": -57.9, "field along b": -9.04, "field along c": 4.49, "mean": -20.8}, "equal_relaxation_times": {"field along a": -6.88, "field along b": 33.2, "field along c": 63.7, "mean": 30.0}}}, "largest_change_of_a_component_with_finer_meshes_and_sheets_in_r²SCAN": {"equal_mean_free_paths": {"1e-10_m3_C": 0.13, "percent_of_the_largest_component": 0.4}, "equal_relaxation_times": {"1e-10_m3_C": 0.18, "percent_of_the_largest_component": 0.3}}}, "copper_calculated_likewise": {"Hall_coefficient_at_295_K_1e-10_m3_C": {"with_the_phonons'_scattering": {"r²SCAN": -0.399, "PBEsol": -0.389, "RPBE": -0.477}, "equal_mean_free_paths": {"r²SCAN": -0.357, "PBEsol": -0.358, "LAK": -0.35, "HSE06": -0.375}, "equal_relaxation_times": {"r²SCAN": -0.452, "PBEsol": -0.453, "LAK": -0.444, "HSE06": -0.472}}, "transverse_magnetoresistance_at_100_T_nm_percent": {"r²SCAN": 0.027, "PBEsol": 0.027, "LAK": 0.027, "HSE06": 0.028}}, "structure_in_r²SCAN": {"conventional_cell": {"lengths_A": [4.5509, 19.0295, 7.0388], "angles_deg": [90.0, 90.0, 90.0]}, "primitive_vectors_A": [[2.2754, -9.5147, 0.0], [2.2754, 9.5147, 0.0], [0.0, 0.0, 7.0388]], "fractional_sites": [["Li", 0.8104, 0.1896, 0.0617], ["Li", 0.1896, 0.8104, 0.5617], ["Li", 0.8104, 0.1896, 0.4383], ["Li", 0.1896, 0.8104, 0.9383], ["La", 0.6598, 0.3402, 0.25], ["La", 0.3402, 0.6598, 0.75], ["La", 0.4477, 0.5523, 0.25], ["La", 0.5523, 0.4477, 0.75], ["Ge", 0.2799, 0.7201, 0.25], ["Ge", 0.7201, 0.2799, 0.75], ["Ge", 0.9396, 0.0604, 0.5708], ["Ge", 0.0604, 0.9396, 0.0708], ["Ge", 0.9396, 0.0604, 0.9292], ["Ge", 0.0604, 0.9396, 0.4292]]}, "notes_on_the_results": {"doubts": ["In r²SCAN its bands' parts of the mean Hall coefficient for equal paths nearly cancel, so unequal scattering could change even its sign.", "In r²SCAN its ρλ differs 2.9-fold between directions, so a polycrystal's Hall coefficient can lie far from this mean."]}, "run_times": ["r²SCAN relaxation of the crystal, with a search for lower electronic states, in our DFT code (14 atoms): 1,027 s on 32 vCPUs (Intel Xeon).", "r²SCAN Fermi sheets at 295 K, with their orbits in a magnetic field, in our DFT code, in which at least one calculation stopped for want of memory: 365 s on 16 vCPUs (Intel Xeon).", "r²SCAN Fermi sheets at 295 K, with their orbits in a magnetic field, in our DFT code (14 atoms): 87 s on 16 vCPUs (Intel Xeon).", "r²SCAN Fermi sheets at 0 K, with their orbits in a magnetic field, in our DFT code, 2 runs (14 atoms): 111 to 155 s each on 16 vCPUs (Intel Xeon).", "PBEsol Fermi sheets at 295 K, with their orbits in a magnetic field, in our DFT code, in which at least one calculation stopped for want of memory: 583 s on 16 vCPUs (Intel Xeon).", "PBEsol Fermi sheets at 295 K, with their orbits in a magnetic field, in our DFT code (14 atoms): 57 s on 16 vCPUs (AMD EPYC).", "PBEsol Fermi sheets at 0 K, with their orbits in a magnetic field, in our DFT code (14 atoms): 68 s on 16 vCPUs (Intel Xeon).", "LAK Fermi sheets at 295 K, with their orbits in a magnetic field, in our DFT code, in which at least one calculation stopped for want of memory: 669 s on 16 vCPUs (Intel Xeon).", "LAK Fermi sheets at 295 K, with their orbits in a magnetic field, in our DFT code (14 atoms): 170 s on 16 vCPUs (Intel Xeon).", "LAK Fermi sheets at 0 K, with their orbits in a magnetic field, in our DFT code (14 atoms): 155 s on 16 vCPUs (Intel Xeon).", "HSE06 Fermi sheets at 295 K, with their orbits in a magnetic field, in our DFT code, in which at least one calculation stopped for want of memory: 455 s on 16 vCPUs (Intel Xeon).", "HSE06 Fermi sheets at 295 K, with their orbits in a magnetic field, in our DFT code (14 atoms): 83 s on 16 vCPUs (AMD EPYC).", "HSE06 Fermi sheets at 0 K, with their orbits in a magnetic field, in our DFT code (14 atoms): 514 s on 16 vCPUs (Intel Xeon).", "r²SCAN with spin–orbit coupling Fermi sheets at 295 K, with their orbits in a magnetic field, in our DFT code, in which at least one calculation stopped for want of memory: 1,342 s on 16 vCPUs (Intel Xeon).", "r²SCAN with spin–orbit coupling Fermi sheets at 295 K, with their orbits in a magnetic field, in our DFT code (14 atoms): 137 s on 16 vCPUs (AMD EPYC).", "r²SCAN with spin–orbit coupling Fermi sheets at 0 K, with their orbits in a magnetic field, in our DFT code (14 atoms): 272 s on 16 vCPUs (AMD EPYC).", "r²SCAN Fermi sheets at 295 K, for the sum over their triangles, in our DFT code (14 atoms): 303 s on 16 vCPUs (AMD EPYC).", "PBEsol Fermi sheets at 295 K, for the sum over their triangles, in our DFT code (14 atoms): 891 s on 16 vCPUs (Intel Xeon).", "LAK Fermi sheets at 295 K, for the sum over their triangles, in our DFT code (14 atoms): 739 s on 16 vCPUs (Intel Xeon).", "HSE06 Fermi sheets at 295 K, for the sum over their triangles, in our DFT code (14 atoms): 807 s on 16 vCPUs (AMD EPYC).", "r²SCAN with spin–orbit coupling Fermi sheets at 295 K, for the sum over their triangles, in our DFT code, in which at least one calculation stopped for want of memory (14 atoms): 601 s on 16 vCPUs (Intel Xeon).", "r²SCAN with spin–orbit coupling Fermi sheets at 295 K, for the sum over their triangles, in our DFT code (14 atoms): 1,279 s on 32 vCPUs (Intel Xeon)."]}